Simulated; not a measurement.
{"series": "A free film of rutile (P4₂/mnm) TiO2 with (110) faces, 6 layers of cations thick, at its crystal's own lattice, bare", "what_changes": "the cell, in which a larger one allows more reconstructions", "about": "These values are gathered from the members' own records, and the series may have further members that aren't given here. A pair of members is compared in the methods that have both. The methods disagree on it if two put it in opposite orders, each by more than any stated margin, and it's otherwise too close to tell if one is within that margin. Signs are counted likewise. A percentage is null where the mean size is within the margin. Agreement between methods doesn't show that they're right.", "quantities": [{"quantity": "the mean surface energy of its two faces, in J/m²", "methods_and_checks": ["Single points, in VASP unless another code is named, on r²SCAN+rVV10 structures that the learned potential PET-MAD searched, at 0 K with static nuclei. One-shot HSE06 is HSE06's energy and levels on r²SCAN+rVV10's orbitals, without self-consistency. r²SCAN+rVV10's bare surface energies, as means over Wulff shapes, against 17 measured on oxides, nearly all by calorimetry on powders: 28% off on average (our mark is 25%), and 7 are too large in size; the changes between them are 79% off (mark 50%), and 37 of 49 go the right way. This missed our marks. The measurements disagree too: monoclinic ZrO2 has 3.45 J/m² by its heat of solution (Radha et al., 2009), and 1.93 by that of adsorbing water (Drazin and Castro, 2015). r²SCAN+rVV10's shifts of the outer atoms, against 18 from diffraction on TiO2, Al2O3, MgO and ZnO: 64% off on average (our mark is 40%), and 12 are too large in size; 16 of 18 have the right sign. This missed our marks. A search with twice the effort, from another seed, found a lower form, by over 0.02 J/m², in 0 of 40 bare films that keep their phase. The largest gain was 0.00 J/m², or 0% of their mean surface energy. The records give the forms so found, but a film with no such start may have missed as much."], "members": [{"member": "1×1", "r²SCAN+rVV10": 0.87, "r²SCAN": 0.629, "PBEsol": 0.553, "LDA": 0.807, "one-shot HSE06": 0.494, "HSE06": 0.511}, {"member": "2×1", "r²SCAN+rVV10": 0.87, "r²SCAN": 0.629, "PBEsol": 0.553, "LDA": 0.806, "one-shot HSE06": 0.495}], "agreement": {"margin": 0.02, "all methods": {"on_each_member's_sign": {"agree": 2, "disagree": 0}, "on_each_pair's_order": {"agree": 0, "disagree": 0, "too_close_to_tell": 1}}, "r²SCAN against r²SCAN+rVV10": {"on_each_member's_sign": {"agree": 2, "disagree": 0}, "on_each_pair's_order": {"agree": 0, "disagree": 0, "too_close_to_tell": 1}, "mean_difference": -0.241, "mean_absolute_difference_as_percent_of_the_mean_size": 27.7, "mean_absolute_difference_in_changes_between_members_as_percent_of_their_mean_size": null}, "PBEsol against r²SCAN+rVV10": {"on_each_member's_sign": {"agree": 2, "disagree": 0}, "on_each_pair's_order": {"agree": 0, "disagree": 0, "too_close_to_tell": 1}, "mean_difference": -0.317, "mean_absolute_difference_as_percent_of_the_mean_size": 36.4, "mean_absolute_difference_in_changes_between_members_as_percent_of_their_mean_size": null}, "LDA against r²SCAN+rVV10": {"on_each_member's_sign": {"agree": 2, "disagree": 0}, "on_each_pair's_order": {"agree": 0, "disagree": 0, "too_close_to_tell": 1}, "mean_difference": -0.0635, "mean_absolute_difference_as_percent_of_the_mean_size": 7.3, "mean_absolute_difference_in_changes_between_members_as_percent_of_their_mean_size": null}, "one-shot HSE06 against r²SCAN+rVV10": {"on_each_member's_sign": {"agree": 2, "disagree": 0}, "on_each_pair's_order": {"agree": 0, "disagree": 0, "too_close_to_tell": 1}, "mean_difference": -0.376, "mean_absolute_difference_as_percent_of_the_mean_size": 43.2, "mean_absolute_difference_in_changes_between_members_as_percent_of_their_mean_size": null}}}, {"quantity": "the film's energy over the compound's usual crystal, in meV per cation", "methods_and_checks": ["Single points, in VASP unless another code is named, on r²SCAN+rVV10 structures that the learned potential PET-MAD searched, at 0 K with static nuclei. One-shot HSE06 is HSE06's energy and levels on r²SCAN+rVV10's orbitals, without self-consistency. r²SCAN+rVV10's bare surface energies, as means over Wulff shapes, against 17 measured on oxides, nearly all by calorimetry on powders: 28% off on average (our mark is 25%), and 7 are too large in size; the changes between them are 79% off (mark 50%), and 37 of 49 go the right way. This missed our marks. The measurements disagree too: monoclinic ZrO2 has 3.45 J/m² by its heat of solution (Radha et al., 2009), and 1.93 by that of adsorbing water (Drazin and Castro, 2015). r²SCAN+rVV10's shifts of the outer atoms, against 18 from diffraction on TiO2, Al2O3, MgO and ZnO: 64% off on average (our mark is 40%), and 12 are too large in size; 16 of 18 have the right sign. This missed our marks. A search with twice the effort, from another seed, found a lower form, by over 0.02 J/m², in 0 of 40 bare films that keep their phase. The largest gain was 0.00 J/m², or 0% of their mean surface energy. The records give the forms so found, but a film with no such start may have missed as much."], "members": [{"member": "1×1", "r²SCAN+rVV10": 173.2, "r²SCAN": 125.1, "PBEsol": 110.0, "LDA": 160.5, "one-shot HSE06": 98.2, "HSE06": 101.6}, {"member": "2×1", "r²SCAN+rVV10": 173.1, "r²SCAN": 125.1, "PBEsol": 110.0, "LDA": 160.4, "one-shot HSE06": 98.4}], "agreement": {"margin": 3.0, "all methods": {"on_each_member's_sign": {"agree": 2, "disagree": 0}, "on_each_pair's_order": {"agree": 0, "disagree": 0, "too_close_to_tell": 1}}, "r²SCAN against r²SCAN+rVV10": {"on_each_member's_sign": {"agree": 2, "disagree": 0}, "on_each_pair's_order": {"agree": 0, "disagree": 0, "too_close_to_tell": 1}, "mean_difference": -48.0, "mean_absolute_difference_as_percent_of_the_mean_size": 27.8, "mean_absolute_difference_in_changes_between_members_as_percent_of_their_mean_size": null}, "PBEsol against r²SCAN+rVV10": {"on_each_member's_sign": {"agree": 2, "disagree": 0}, "on_each_pair's_order": {"agree": 0, "disagree": 0, "too_close_to_tell": 1}, "mean_difference": -63.1, "mean_absolute_difference_as_percent_of_the_mean_size": 36.5, "mean_absolute_difference_in_changes_between_members_as_percent_of_their_mean_size": null}, "LDA against r²SCAN+rVV10": {"on_each_member's_sign": {"agree": 2, "disagree": 0}, "on_each_pair's_order": {"agree": 0, "disagree": 0, "too_close_to_tell": 1}, "mean_difference": -12.7, "mean_absolute_difference_as_percent_of_the_mean_size": 7.3, "mean_absolute_difference_in_changes_between_members_as_percent_of_their_mean_size": null}, "one-shot HSE06 against r²SCAN+rVV10": {"on_each_member's_sign": {"agree": 2, "disagree": 0}, "on_each_pair's_order": {"agree": 0, "disagree": 0, "too_close_to_tell": 1}, "mean_difference": -74.8, "mean_absolute_difference_as_percent_of_the_mean_size": 43.2, "mean_absolute_difference_in_changes_between_members_as_percent_of_their_mean_size": null}}}, {"quantity": "the film's gap, in eV", "methods_and_checks": ["Single points, in VASP unless another code is named, on r²SCAN+rVV10 structures that the learned potential PET-MAD searched, at 0 K with static nuclei. One-shot HSE06 is HSE06's energy and levels on r²SCAN+rVV10's orbitals, without self-consistency. The crystals' ionisation energies in HSE06, one-shot or self-consistent, against 9 from photoemission on oxides and GaN: 7% off on average (our mark is 10%), and 3 are too large in size; the changes between them are 71% off (mark 50%), and 24 of 27 go the right way. This missed our marks. A search with twice the effort, from another seed, found a lower form, by over 0.02 J/m², in 0 of 40 bare films that keep their phase. The largest gain was 0.00 J/m², or 0% of their mean surface energy. The records give the forms so found, but a film with no such start may have missed as much. One-shot gaps are wider than self-consistent ones by 10% in TiO2, 32% in CeO2, and within 5% of them in our other compounds that had both."], "members": [{"member": "1×1", "r²SCAN+rVV10": 2.37, "one-shot HSE06": 3.97, "HSE06": 3.55}, {"member": "2×1", "r²SCAN+rVV10": 2.36, "one-shot HSE06": 3.96}], "agreement": {"margin": 0.05, "all methods": {"on_each_member's_sign": {"agree": 2, "disagree": 0}, "on_each_pair's_order": {"agree": 0, "disagree": 0, "too_close_to_tell": 1}}, "one-shot HSE06 against r²SCAN+rVV10": {"on_each_member's_sign": {"agree": 2, "disagree": 0}, "on_each_pair's_order": {"agree": 0, "disagree": 0, "too_close_to_tell": 1}, "mean_difference": 1.6, "mean_absolute_difference_as_percent_of_the_mean_size": 67.7, "mean_absolute_difference_in_changes_between_members_as_percent_of_their_mean_size": null}}}, {"quantity": "the crystal's ionisation energy through the film's faces, as their mean, in eV", "methods_and_checks": ["Single points, in VASP unless another code is named, on r²SCAN+rVV10 structures that the learned potential PET-MAD searched, at 0 K with static nuclei. One-shot HSE06 is HSE06's energy and levels on r²SCAN+rVV10's orbitals, without self-consistency. The crystals' ionisation energies in HSE06, one-shot or self-consistent, against 9 from photoemission on oxides and GaN: 7% off on average (our mark is 10%), and 3 are too large in size; the changes between them are 71% off (mark 50%), and 24 of 27 go the right way. This missed our marks. A search with twice the effort, from another seed, found a lower form, by over 0.02 J/m², in 0 of 40 bare films that keep their phase. The largest gain was 0.00 J/m², or 0% of their mean surface energy. The records give the forms so found, but a film with no such start may have missed as much. One-shot gaps are wider than self-consistent ones by 10% in TiO2, 32% in CeO2, and within 5% of them in our other compounds that had both."], "members": [{"member": "1×1", "r²SCAN+rVV10": 7.46, "one-shot HSE06": 8.15, "HSE06": 8.21}, {"member": "2×1", "r²SCAN+rVV10": 7.46, "one-shot HSE06": 8.14}], "agreement": {"margin": 0.05, "all methods": {"on_each_member's_sign": {"agree": 2, "disagree": 0}, "on_each_pair's_order": {"agree": 0, "disagree": 0, "too_close_to_tell": 1}}, "one-shot HSE06 against r²SCAN+rVV10": {"on_each_member's_sign": {"agree": 2, "disagree": 0}, "on_each_pair's_order": {"agree": 0, "disagree": 0, "too_close_to_tell": 1}, "mean_difference": 0.685, "mean_absolute_difference_as_percent_of_the_mean_size": 9.2, "mean_absolute_difference_in_changes_between_members_as_percent_of_their_mean_size": null}}}, {"quantity": "the mean surface stress, in N/m", "methods_and_checks": ["Single points, in VASP unless another code is named, on r²SCAN+rVV10 structures that the learned potential PET-MAD searched, at 0 K with static nuclei. One-shot HSE06 is HSE06's energy and levels on r²SCAN+rVV10's orbitals, without self-consistency. It hasn't been checked against measurements. A search with twice the effort, from another seed, found a lower form, by over 0.02 J/m², in 0 of 40 bare films that keep their phase. The largest gain was 0.00 J/m², or 0% of their mean surface energy. The records give the forms so found, but a film with no such start may have missed as much."], "members": [{"member": "1×1", "r²SCAN+rVV10": 1.99}, {"member": "2×1", "r²SCAN+rVV10": 1.97}]}]}